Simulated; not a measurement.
{"formula": "Na3Pr2SmSe6", "space_group": "C2/m", "property": "refractive index and optical absorption", "method": {"name": "r²SCAN+rVV10 by independent particles, moved to HSE06's gap, without excitons, local fields, phonons or spin–orbit coupling", "program": "our DFT code", "known_error": "We have no test with 4f electrons held in the core, and in our tests on 54 other crystals with direct gaps over 1.2 eV, it missed the refractive index measured below the gap by 3% on average."}, "notes": ["The 4f electrons of Pr and Sm are held in the core, so every transition from or to them is missing, and the real crystal can absorb light below these onsets.", "The onsets share the error of HSE06's gap. In our tests on six semiconductors with 4f electrons in the core, HSE06's gap was narrower than the measured one, mostly an edge of absorption, by 0.35 eV on average and by up to 0.6.", "Coordinates of k are in the reciprocal axes of the conventional cell.", "The remaining notes are on the crystal's structure and ground state.", "Pr and Sm are calculated as trivalent, with their 4f electrons held in the core, so those moments and levels are left out. Their PAW files are pslibrary's, regenerated with an added f projector that was set by agreement with VASP.", "Sm's empty 4f level may really lie below the conduction band, and narrow the gap.", "The gap in r²SCAN+rVV10 is usually too narrow, unless a real 4f level lies inside it."], "caution": "Some of these results are doubtful; see the notes after them.", "values": {"refractive_index_at_long_wavelengths": 2.4, "electronic_permittivity": 5.74, "refractive_index_at_589_nm": 2.58, "refractive_index_at_589_nm_by_polarisation": {"perpendicular to the ab plane": 2.45, "along b": 2.64, "along a": 2.64}, "birefringence_at_long_wavelengths": 0.137, "birefringence_at_589_nm": 0.185, "abbe_number": null, "onset_of_direct_absorption_at_1_per_μm_eV": 3.26, "onset_above_band_gap_eV": 0.74, "onset_of_direct_absorption_at_10_per_μm_eV": 3.33, "direct_absorption_at_589_nm_per_μm": 0, "efficiency_of_an_ideal_solar_cell_0.5_μm_thick_by_direct_absorption_percent": 1.9}, "structure": {"cell": {"a": 7.364, "b": 12.753, "c": 7.307, "beta": 109.63}, "sites": [["Na", "2a", 0, 0, 0], ["Na", "4g", 0, 0.3327, 0], ["Pr", "4h", 0, 0.1666, 0.5], ["Sm", "2d", 0, 0.5, 0.5], ["Se", "4i", 0.252, 0, 0.7402], ["Se", "8j", 0.2443, 0.3359, 0.7408]], "relaxed_in": "r²SCAN+rVV10", "starting_structure": "a calculated one from the Alexandria database"}, "ground_state": {"method": "r²SCAN+rVV10", "program": "our DFT code", "energy_above_hull_meV_per_atom": 1, "magnetic_order_without_4f_moments": "none"}, "notes_on_the_results": {"notes": ["Every transition is moved up by 0.48 eV, which makes the least direct gap 2.90 eV, as in HSE06. The band gap in HSE06 is 2.52 eV, and without phonons nothing is absorbed between the two.", "The transition across r²SCAN+rVV10's least direct gap, at the zone-boundary point k = (0.5, 0.5, −0.5), is forbidden or nearly so: its Kane energy 2|p|²/m is under 0.01 eV. The first transition at that point whose mean Kane energy is 1 eV or more lies 0.41 eV higher.", "Direct absorption that is under 1 per μm, but can still matter in a thick piece, begins at the least direct gap of 2.90 eV.", "The polarisations' onsets lie close together: their spread, from where one reaches 1 per μm to where all do, is 0.02 eV.", "Up to 10 eV, the mean ε₂, smoothed by 0.1 eV, has peaks of 10 at 3.8 eV and 10 at 6.3 eV.", "The mean index rises by 0.1708 from 656 to 486 nm, for an Abbe number of 9.2, which doesn't count, since with phonons the crystal would absorb some of that light across its indirect gap.", "Sunlight (AM1.5G) offers 5.9 mA/cm² above the band gap of 2.52 eV, of which a film 500 nm thick on a mirror, with no reflection at its front, absorbs 1.0 by direct transitions. With only the radiative loss of a perfect absorber with that gap, a film's efficiency would be 1.9%. With so indirect a gap a real film also absorbs with a phonon's help, as silicon does, and could be far more efficient."]}, "run_times": {"this_property": ["Our DFT code, HSE06 single point with band energies (12 atoms, 30 k-points, bands at 7 k-points): 6.1 min on 16 vCPUs (Intel Xeon).", "Our DFT code, r²SCAN+rVV10 single point with independent-particle optics (12 atoms, 60 k-points, 30-point k-mesh for the optics, 152 bands, k·p interpolation between the k-points): 3.6 min on 4 vCPUs (Intel Xeon).", "Our DFT code, r²SCAN+rVV10 single point with independent-particle optics (12 atoms, 60 k-points, 1 k-point for the optics, 37 empty bands): 67 s on 4 vCPUs (Intel Xeon).", "Together these used 1.9 vCPU-hours."]}}